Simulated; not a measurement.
{"material": "amorphous Si₃₁Ge₂₀Te₄₉", "nominal_atomic_percent": {"Ge": 20.0, "Si": 31.0, "Te": 49.0}, "how_its_cells_were_made": "A learned potential (a NEP) cooled 6 melts of about 100 atoms (starting temperature 1200 K) at 0.7 K/ps, under 0.3 GPa, and another, PET-MAD, annealed them. VASP, in r²SCAN+rVV10 without spin, then relaxed each glass's atoms and volume at 0 K. The melts were cooled under a load, which was chosen to bring six trial glasses near their measured densities. So fast a quench leaves more disorder than a real glass has, and the composition may really crystallise or unmix.", "cell": "Number 2 of 6. One cell's values scatter about the glass's.", "atoms_in_the_cell": {"Ge": 20, "Si": 31, "Te": 49}, "structure": {"method": "A learned potential's quench, last relaxed in r²SCAN+rVV10 by our DFT code.", "cubic_cell_side_angstrom": 14.622, "positions_angstrom": {"Ge": [[9.78, 5.33, 2.78], [1.66, 9.65, 4.18], [14.4, 12.11, 7.17], [4.17, 13.45, 4.22], [8.23, 11.16, 7.55], [9.98, 10.89, 4.0], [9.58, 9.55, 6.14], [8.6, 7.49, 13.88], [11.37, 10.25, 9.83], [14.57, 5.06, 11.66], [11.3, 12.72, 3.0], [1.41, 8.31, 1.88], [2.34, 6.04, 2.47], [2.92, 0.15, 13.96], [3.49, 4.43, 0.82], [10.63, 3.61, 4.43], [2.42, 5.08, 4.77], [1.2, 8.05, 12.8], [2.7, 2.04, 1.14], [13.91, 11.58, 12.93]], "Si": [[12.34, 13.56, 9.62], [14.12, 2.5, 3.17], [6.2, 8.47, 10.98], [5.82, 5.57, 3.32], [4.03, 14.41, 8.0], [8.2, 7.51, 5.76], [8.83, 10.23, 9.68], [0.47, 0.41, 3.46], [7.9, 6.59, 3.61], [4.63, 6.9, 7.98], [9.88, 14.04, 1.54], [10.81, 0.68, 9.68], [2.66, 2.92, 11.33], [9.09, 6.31, 9.21], [3.86, 1.0, 11.89], [13.11, 10.49, 0.33], [8.28, 13.61, 7.37], [6.5, 8.12, 7.24], [11.27, 7.04, 9.42], [8.2, 14.52, 3.06], [2.63, 6.52, 6.72], [10.07, 0.18, 6.25], [11.22, 4.16, 11.43], [10.09, 9.18, 2.31], [7.73, 8.18, 9.24], [3.28, 3.69, 9.21], [11.72, 14.54, 4.54], [13.38, 11.77, 2.27], [11.85, 1.92, 3.23], [0.51, 13.26, 1.91], [6.43, 14.46, 14.37]], "Te": [[12.62, 4.86, 9.39], [6.24, 0.96, 1.99], [9.04, 5.38, 6.85], [2.78, 12.76, 6.51], [13.9, 8.08, 0.22], [1.46, 5.32, 8.62], [0.16, 13.73, 9.39], [6.06, 4.67, 0.97], [13.69, 10.35, 4.3], [6.16, 0.4, 6.76], [0.31, 14.02, 14.0], [7.69, 8.46, 1.84], [11.64, 12.45, 11.85], [2.63, 1.83, 7.6], [4.91, 3.94, 4.99], [11.53, 7.27, 3.16], [2.82, 1.22, 3.75], [14.02, 14.49, 5.72], [0.81, 10.3, 11.36], [2.8, 4.97, 12.91], [11.8, 8.51, 7.35], [0.02, 3.92, 5.19], [4.14, 13.56, 10.38], [8.55, 13.07, 14.23], [12.46, 4.97, 13.44], [7.66, 12.22, 4.01], [6.09, 1.81, 12.79], [11.56, 8.14, 11.61], [11.41, 1.28, 0.82], [1.02, 8.39, 6.62], [3.12, 8.75, 14.59], [11.03, 2.09, 7.63], [6.13, 6.91, 12.92], [11.54, 12.36, 7.54], [7.11, 10.8, 11.49], [9.29, 5.0, 0.23], [5.56, 4.7, 8.87], [2.55, 11.95, 2.46], [0.24, 3.05, 0.84], [8.54, 14.23, 9.85], [4.32, 7.59, 3.42], [10.64, 10.16, 0.01], [3.86, 8.38, 9.93], [5.78, 10.49, 6.84], [11.33, 1.7, 11.9], [0.25, 2.35, 11.25], [8.55, 1.84, 4.74], [8.77, 4.59, 11.03], [4.59, 12.75, 14.14]]}}, "density": {"method": "The volume that VASP's r²SCAN+rVV10 gave after the learned potential's quench.", "known_error": "It was about 4% under the measured density in 32 chalcogenide glasses and films.", "g_per_cm3": 4.55}, "thermal_conductivity": {"method": "Calculated by the harmonic theory of Allen and Feldman, in r²SCAN+rVV10 without spin, by our plane-wave PAW DFT code. That relaxed the cell's atoms again at its volume, to 0.003 eV/Å, and found its force constants by perturbation theory, at 300 eV and Γ. They were interpolated to 4×4×4 wavevectors. The long-ranged forces of the Born charges are left out in this cell, where the filled and empty levels at that k-point, which may be a defect's, lie within 0.5 eV, and the levels there are smeared by 0.05 eV. A mode's diffusivity sums its couplings to the others by the heat flux, and we gave that sum's delta function a Gaussian's standard deviation of 0.4 meV, which is four spacings of the lower half of the modes. The modes have Bose–Einstein statistics, and the structure is frozen at every temperature. Anharmonicity, the long free paths of sound waves, any electrons' heat and a film's interfaces are left out.", "known_error": "It usually reads low, and it failed its check on changes. For about 35 chalcogenide glasses and films at room temperature, it gave a median of about 0.75 of the measured value, and 0.6 to 1.15 for eight in ten. Most bulk selenides read about 0.7, as did Ge₂Sb₂Te₅, the best-measured film, while one laboratory's films and two Te-rich glasses mostly read high. It followed the changes among bulk Ge–Ga–Se glasses, but among like tellurides it did worse than assuming none. Other temperatures are unchecked, and many such glasses soften or crystallise below 600 K.", "at_300_k_w_per_m_k": 0.148, "along_x_y_and_z_at_300_k_w_per_m_k": [0.145, 0.141, 0.157], "by_temperature_w_per_m_k": {"100 K": 0.133, "150 K": 0.141, "200 K": 0.145, "250 K": 0.146, "300 K": 0.148, "400 K": 0.149, "500 K": 0.149, "600 K": 0.15}}, "run_times": ["r²SCAN+rVV10 relaxation, perturbation theory and Allen–Feldman sums in our DFT code (100 atoms): 891 s on 16 vCPUs (AMD EPYC)."]}